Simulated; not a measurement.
{"formula": "LaYPt4Ge4", "space_group": "P4mm", "property": "relaxed structure and formation energy", "method": {"name": "r²SCAN", "program": "our DFT code", "known_error": "On alloys and other crystals with few anions or none in our tests, it missed measured formation enthalpies by 0.05 eV per atom and volumes by 1.5% on average. Its competing phases and elements may have used any of our builds. Put on one zero, their energies agreed within 0.13 meV per atom in nine of ten, but about one magnetic run in fifty ended in another state."}, "notes": ["A learned potential took the relaxation's first steps, and DFT finished it. No distortion of lower symmetry was looked for, except any that an order of spins or orbitals brings, so the crystal may be unstable against one.", "The values with spin–orbit coupling rest on a further run, with no atom moved. All the others leave it out. In our tests on six compounds, our DFT code and VASP differed by 0.01 eV per atom on average in the coupling's effect on the formation energy.", "The hull is built from a list of measured and predicted phases of these elements, in the same method. Most of those were relaxed by a learned potential and then loosely by DFT, which in a few left the potential's cell as it was.", "In our tests the cohesive energies of 22 transition metals missed by 0.4 eV per atom on average, and a compound carries its elements' errors in proportion.", "The states at the Fermi level are averaged over about 0.1 eV.", "A label such as Pt1 counts that element's sites, in the structure's order.", "The formation energy is relative to double hcp La, hcp Y (ferromagnetic in r²SCAN, unlike the real metal; the moments lower that metal by about 40 meV per Y atom), fcc Pt and diamond Ge.", "Our list of phases has no other structure of this formula, so none was compared."], "structure": {"cell": {"a": 4.368, "c": 9.935}, "sites": [["La", "1a", 0, 0, 0], ["Y", "1b", 0.5, 0.5, 0.4933], ["Pt", "1a", 0, 0, 0.3701], ["Pt", "1b", 0.5, 0.5, 0.1249], ["Pt", "2c", 0.5, 0, 0.7407], ["Ge", "1a", 0, 0, 0.6139], ["Ge", "1b", 0.5, 0.5, 0.873], ["Ge", "2c", 0.5, 0, 0.2494]], "relaxed_in": "r²SCAN", "before_relaxation": {"source": "a guess, made by putting other elements into another crystal's structure, and relaxing or resizing it with learned potentials", "space_group": "P4mm", "cell": {"a": 4.363, "c": 9.967}, "sites": [["La", "1a", 0, 0, 0], ["Y", "1b", 0.5, 0.5, 0.4904], ["Pt", "1a", 0, 0, 0.3708], ["Pt", "1b", 0.5, 0.5, 0.1233], ["Pt", "2c", 0.5, 0, 0.7399], ["Ge", "1a", 0, 0, 0.6142], ["Ge", "1b", 0.5, 0.5, 0.871], ["Ge", "2c", 0.5, 0, 0.2489]]}}, "values": {"formation_energy_eV_per_atom": -0.982, "energy_above_hull_meV_per_atom": 16, "cohesive_energy_eV_per_atom": 5.61, "band_gap_eV": 0.0, "states_at_fermi_level_per_eV_per_atom": 0.5, "unenhanced_sommerfeld_coefficient_mJ_per_K2_per_mol_of_atoms": 1.19, "density_g_per_cm3": 11.37, "volume_Å3_per_atom": 18.96, "magnetic_order": "none", "formation_energy_with_spin_orbit_eV_per_atom": -0.965, "band_gap_with_spin_orbit_eV": 0.0, "states_at_fermi_level_with_spin_orbit_per_eV_per_atom": 0.5, "dimensions_of_bonding": 3, "is_polar": true, "nearest_neighbours_Å": {"Pt–Ge": 2.42, "Y–Ge": 3.26, "La–Ge": 3.3}, "neighbours": {"La": "8 Ge (4 at 3.30 and 4 at 3.34 Å) and 8 Pt (4 at 3.33 and 4 at 3.38 Å) [1 more Ge at 3.84 Å]", "Y": "8 Ge (4 at 3.26 and 4 at 3.31 Å) and 8 Pt (4 at 3.29 and 4 at 3.32 Å) [1 more Ge at 3.77 Å]", "Pt1": "5 Ge (1 at 2.42 and 4 at 2.49 Å) and 4 Y at 3.32 Å", "Pt2": "5 Ge (1 at 2.50 and 4 at 2.51 Å) and 4 La at 3.33 Å", "Pt3": "4 Ge (2 at 2.52 and 2 at 2.55 Å), 4 Pt at 3.09 Å, 2 Y at 3.29 Å and 2 La at 3.38 Å", "Ge1": "5 Pt (1 at 2.42 and 4 at 2.52 Å) and 4 Y at 3.31 Å", "Ge2": "5 Pt (1 at 2.50 and 4 at 2.55 Å) and 4 La at 3.34 Å", "Ge3": "4 Pt (2 at 2.49 and 2 at 2.51 Å), 4 Ge at 3.09 Å, 2 Y at 3.26 Å and 2 La at 3.30 Å"}, "lowest_mixture_of_other_formulas": [{"formula": "LaPt2Ge2", "space_group": "P2_1/c", "share_of_atoms": 0.5, "formation_energy_eV_per_atom": -1.045, "structure_is_from": "the Materials Project"}, {"formula": "YPt2Ge2", "space_group": "P2_1/c", "share_of_atoms": 0.5, "formation_energy_eV_per_atom": -0.951, "structure_is_by_analogy": true}], "energy_above_that_mixture_meV_per_atom": 16}, "notes_on_the_results": {"notes": ["The relaxed crystal is itself among the listed phases, one built by analogy with a form of LaCePt₄Ge₄.", "No lower state came from starting with parallel or opposed spins."]}, "run_times": {"relaxation_and_ground_state": ["The learned potential PET-MAD, first guess at the structure, which DFT may not use (10 atoms): 10 s on 4 vCPUs (AMD EPYC).", "Our DFT code, r²SCAN single point, 9 runs (10 atoms): from 12 s (196 k-points, light settings) to 33 s (192 k-points, spin-polarised, light settings) on 4 vCPUs (AMD EPYC), summing to 3.3 min.", "Our DFT code, r²SCAN single point, 3 runs (20 atoms, spin-polarised, light settings): from 18 s (98 k-points) to 26 s (96 k-points) on 16 vCPUs (AMD EPYC), summing to 69 s.", "Our DFT code, r²SCAN relaxation (10 atoms, 196 k-points, 5 steps): 34 s on 4 vCPUs (AMD EPYC).", "Our DFT code, r²SCAN single point with band energies (10 atoms, 256 k-points, bands at 126 k-points): 14 s on 16 vCPUs (AMD EPYC).", "Our DFT code, r²SCAN single point with density of states (10 atoms, 147 k-points, 1,176-point k-mesh for the density of states): 33 s on 4 vCPUs (AMD EPYC).", "Our DFT code, r²SCAN+SOC single point with density of states (10 atoms, 147 k-points, 1,176-point k-mesh for the density of states): 26 s on 16 vCPUs (AMD EPYC).", "Together these used 48 vCPU-minutes."]}}